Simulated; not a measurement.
{"formula": "ScTaO4", "space_group": "Pnc2", "property": "point defect", "of": {"defect": "Ta vacancy"}, "method": {"name": "r²SCAN supercell at one k-point, searched from several starting structures in PBEsol, corrected for its size, and set against HSE06's band edges", "program": "VASP 6.6.1, with our DFT code for the band edges and the permittivity, and pydefect 0.10.1 for the correction"}, "notes": ["Charges from +1 to −5 were calculated, in a supercell of 96 atoms whose images lie 11.1 Å apart. There, at one mean-value k-point, away from Γ, VASP relaxed 68 defect structures with PBEsol, and then, with r²SCAN, the best at each charge that the defect held. A relaxation stops, often at its first step in the second functional, once it is predicted to gain under 4 meV more in the first or 8 meV in the second, and that gain is counted. One that runs out of steps may have up to 50 meV left. The size correction (after Kumagai and Oba) uses a static permittivity of 21 to 27 by axis.", "The band edges are HSE06's, by our DFT code, 5.2 eV apart. Aligned by the mean electrostatic potential, HSE06's valence-band top lies 0.71 eV below r²SCAN's, and its conduction-band bottom 0.39 eV above r²SCAN's, whose gap is 4.14 eV with the supercell's settings. These values leave out spin–orbit coupling, which narrows the ground state's gap by 0.02 eV. Unless it is said below, a deep level stays put while those edges move, so its depth changes by that edge's shift.", "Only the nearest neighbours are listed, so longer bonds may be left out.", "The remaining notes are on the crystal's structure and ground state.", "In a wide-gap oxide of Ti, V, Nb, Ta, Mo or W, the gap in r²SCAN is typically 0 to 15% below the measured edge of absorption, by our tests."], "caution": "Some of these results are doubtful; see the notes after them.", "structure": {"cell": {"a": 5.141, "b": 4.781, "c": 5.686}, "sites": [["Sc", "2a", 0, 0, 0], ["Ta", "2b", 0.5, 0, 0.354], ["O", "4c", 0.1862, 0.212, 0.2857], ["O", "4c", 0.342, 0.738, 0.5638]], "relaxed_in": "r²SCAN", "starting_structure": "a calculated one from the Alexandria database"}, "values": {"stable_charges": null, "transition_levels": null, "formation_energy_with_fermi_level_at_valence_band_top_eV": null, "formation_energy_with_fermi_level_in_mid_gap_eV": null}, "ground_state": {"method": "r²SCAN", "program": "our DFT code", "energy_above_hull_meV_per_atom": 17, "magnetic_order": "none"}, "notes_on_the_results": {"notes": ["The defect's levels aren't settled, since at a charge of −4 a run didn't finish or didn't settle.", "The study goes on without counting those runs of the defect, so none of the numbers below is settled. As the Fermi level rises through the gap, the defect's charge goes from +1 to 0, then −2, then −4, then −5. (+1/0) lies 0.98 eV above the valence-band top and 4.27 eV below the conduction-band bottom. (0/−2) lies 2.23 eV above the valence-band top and 3.01 eV below the conduction-band bottom. It takes more than one electron at once (negative U), and there the charge −1 lies 0.11 eV higher. (−2/−4) lies 2.24 eV above the valence-band top and 3.00 eV below the conduction-band bottom. It takes more than one electron at once (negative U), and there the charge −3 lies 0.15 eV higher. (−4/−5) lies 2.46 eV above the valence-band top and 2.78 eV below the conduction-band bottom: its hole traps itself on a single O (one with 2 Sc neighbours). That comes from the closed shell's own orbital, counted from the band edge, which avoids the self-interaction that spreads such a carrier. This level moves with that edge, so HSE06's shift is no part of its depth.", "At a charge of −5, its 6 nearest O (at first 1.91 to 2.16 Å away) move by 0.1 to 0.4 Å outwards. At a charge of −2, with one unpaired electron and 88% of the atoms' spin on two O, one O atom nearby moves 3.6 Å, into the empty site, and then has 1 O at 1.35 Å. At a charge of 0, with one unpaired electron and 67% of the atoms' spin on two O, one O atom nearby moves 2.5 Å, into the empty site, and then has 2 O at 1.38 Å. At a charge of +1, one O atom nearby moves 2.5 Å, into the empty site, and then has 2 O at 1.35 Å. At a charge of −4 the defect has the trapped hole. 78% of its orbital is on one O. The O's 2 bonds to Sc, of 1.88 Å, lengthen by between 0.15 and 0.19 Å.", "Formation energy, not settled: 5.72 eV with the Fermi level in mid-gap (6.45 eV at the valence-band top and −7.38 eV at the conduction-band bottom), under the conditions of growth that favour the defect most, with a chemical potential, counted from the element at 0 K, of −8.39 eV for Ta, in equilibrium with O₂ gas at 1000 K and 1 bar and solid Sc₂O₃ from the Materials Project. Under the conditions that favour it least, it costs 8.39 eV more. Where the energy is below zero, the defect would form until it had moved the Fermi level.", "At a charge of −4 the defect can capture an electron from the conduction-band bottom, which frees 2.78 eV. Its luminescence isn't settled, since its levels aren't, so these numbers are only for information. The atoms then move, by 1.8 amu^½ Å in mass-weighted distance, and give 1.20 eV to phonons, so the emission peaks at 1.59 eV. Of that relaxation, 0.33 eV is the correction for the cell's size, mostly for the ions' polarisation beyond it. The motion and its forces are only those within the cell. By the forces that set off that motion, the phonons' mean energy is 60 meV, and so the Huang–Rhys factor is 20. That makes the band 0.63 eV wide at half its height in the cold, and 0.70 eV at 300 K. The two states' parabolas cross 0.53 eV up, which is the classical barrier to capture without light. Any error in HSE06's gap passes into these energies.", "At a charge of −3 or above, the vacancy's holes can bond the anions around it in many ways. So further starting structures brought those anions together, or moved one towards the empty site. The most promising new structures, if any, were also relaxed in r²SCAN, and count where it finds them clearly lower. A still lower one isn't ruled out. At a charge of −5 the correction for the cell's size is 2.9 eV. It takes the charge as a point, and hasn't been tested here at so high a charge, so what rests on that state is less sure than usual.", "The remaining notes are on the crystal's structure and ground state.", "The crystal lies 17 meV per atom above another structure of this formula, one from the Materials Project in space group P2/c."], "on_the_method": {"known_error": "This sort of defect wasn't checked systematically, but donors' levels deeper than 0.1 eV were 0.4 eV from measured ones on average, and anion vacancies' 0.6 eV; formation energies were 0.5 eV off for Schottky and Frenkel pairs, nearly all in halides, and a like calculation of neutral oxygen vacancies was 0.8 eV off."}}, "run_times": {"this_property": ["Our DFT code, r²SCAN single point (12 atoms, 72 k-points): 10 s on 4 vCPUs (AMD EPYC).", "Our DFT code, HSE06 single point with band energies (12 atoms, 36 k-points, bands at 1 k-point): 24 s on 16 vCPUs (AMD EPYC).", "Our DFT code, r²SCAN single point with band energies (12 atoms, 128 k-points, bands at 4 k-points): 13 s on 4 vCPUs (AMD EPYC).", "Our DFT code, r²SCAN DFPT Γ-point phonons, permittivity and Born charges with their ground state (12 atoms, 72 k-points, further k-points of its own for the field's response): 25 s on 16 vCPUs (AMD EPYC).", "pydefect, finite-size charge corrections, 77 runs: 1 to 4 s each on 4 vCPUs, summing to 2.9 min.", "Its runs, timed or not, include those on the perfect crystal, and any on an element, but not those behind its hull of competing phases."]}}